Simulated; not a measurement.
{"formula": "Ni12GaSb3", "space_group": "P4/mmm", "property": "electric field gradients and quadrupole couplings", "method": {"name": "r²SCAN", "program": "our DFT code", "known_error": "In our tests on 74 crystals, 83 quadrupole couplings of various elements lay typically 10% from the measured ones, and within 25% four times in five, though small ones can be far off."}, "notes": ["The gradients are for atoms at rest. Vzz is the tensor's principal value of largest size. A coupling is the size of eQVzz/h, for the isotope's tabulated quadrupole moment Q (Stone, IAEA, INDC(NDS)-0833, 2021). A site's number counts its element's sites in the structure's order.", "Spin–orbit coupling is left out, which can move the gradients at and beside Sb. In our tests it moved some heavy elements' by next to nothing, and Bi's in Bi₂Se₃ by over half."], "caution": "Some of these results are doubtful; see the notes after them.", "structure": {"cell": {"a": 3.665, "c": 14.504}, "sites": [["Ni", "1a", 0, 0, 0], ["Ni", "1b", 0, 0, 0.5], ["Ni", "2g", 0, 0, 0.2472], ["Ni", "4i", 0, 0.5, 0.1175], ["Ni", "4i", 0, 0.5, 0.3726], ["Ga", "1c", 0.5, 0.5, 0], ["Sb", "1d", 0.5, 0.5, 0.5], ["Sb", "2h", 0.5, 0.5, 0.2423]], "relaxed_in": "r²SCAN", "starting_structure": "a calculated one from the Alexandria database"}, "values": {"sites": {"Ni1": {"Vzz_1e21_V_per_m2": -4.26, "asymmetry": 0.0, "isotope": "61Ni", "quadrupole_coupling_size_MHz": 16.7, "highest_NQR_line_MHz": 8.35}, "Ni2": {"Vzz_1e21_V_per_m2": -5.35, "asymmetry": 0.0, "isotope": "61Ni", "quadrupole_coupling_size_MHz": 21.0, "highest_NQR_line_MHz": 10.5}, "Ni3": {"Vzz_1e21_V_per_m2": -5.5, "asymmetry": 0.0, "isotope": "61Ni", "quadrupole_coupling_size_MHz": 21.5, "highest_NQR_line_MHz": 10.8}, "Ni4": {"Vzz_1e21_V_per_m2": -4.68, "asymmetry": 0.07, "isotope": "61Ni", "quadrupole_coupling_size_MHz": 18.3, "highest_NQR_line_MHz": 9.17}, "Ni5": {"Vzz_1e21_V_per_m2": -5.55, "asymmetry": 0.08, "isotope": "61Ni", "quadrupole_coupling_size_MHz": 21.7, "highest_NQR_line_MHz": 10.9}, "Ga": {"Vzz_1e21_V_per_m2": -0.06, "asymmetry": 0.0, "isotope": "69Ga", "quadrupole_coupling_size_MHz": 0.232, "highest_NQR_line_MHz": 0.116}, "Sb1": {"Vzz_1e21_V_per_m2": 0.52, "asymmetry": 0.0, "Vzz_axis": "along c", "isotope": "121Sb", "quadrupole_coupling_size_MHz": 6.89, "highest_NQR_line_MHz": 2.07}, "Sb2": {"Vzz_1e21_V_per_m2": 1.79, "asymmetry": 0.0, "Vzz_axis": "along c", "isotope": "121Sb", "quadrupole_coupling_size_MHz": 23.5, "highest_NQR_line_MHz": 7.06}}}, "ground_state": {"method": "r²SCAN", "program": "our DFT code", "energy_above_hull_meV_per_atom": 21, "magnetic_order": "none"}, "notes_on_the_results": {"notes": ["At Sb1, a coarser mesh of k-points changes the gradient by 8%.", "By Löwdin's projections, Sb1's p orbital along the axis of Vzz holds 1.20 electrons, and the two across it 1.20 each on average; Sb2's p orbital along the axis of Vzz holds 1.17 electrons, and the two across it 1.20 each on average. These counts move charge from anions to cations, so they compare only between sites with like neighbours, and to about 0.03 electron. In our tests an imbalance of under 0.2 electron followed the gradient poorly.", "The gradient at Ni1, Ni2, Ni3, Ni4 and Ni5 is less sure than the known error says. In our repeats of gradients over 0.3 × 10²¹ V/m² that passed our other checks, our DFT code's and VASP's sizes differed by over a quarter at 17 of 48 sites of Ni and 12 of 44 of Ir, against 4% of all others.", "At Ni1, Ni2, Ni3, Ni4, Ni5 and Ga, a coarser mesh of k-points may change the gradient by up to a quarter, or by 0.04 × 10²¹ V/m² where it is small."]}, "run_times": {"this_property": ["Our DFT code, r²SCAN single point with electric field gradients (16 atoms, 972 k-points): 28 s on 16 vCPUs (AMD EPYC).", "Our DFT code, r²SCAN single point with electric field gradients (16 atoms, 484 k-points): 40 s on 4 vCPUs (AMD EPYC).", "Our DFT code, r²SCAN single point (16 atoms, 1,176 k-points): 53 s on 16 vCPUs (AMD EPYC).", "Together these used 24 vCPU-minutes."]}}